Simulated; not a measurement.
{"formula": "Tl2ScPuS4", "space_group": "P2/m", "property": "orbital make-up of the electronic states", "method": {"name": "r²SCAN+rVV10, with Löwdin's projections of the states", "program": "our DFT code", "known_error": "In our tests on 61 crystals, our DFT code and VASP agreed within 0.05 eV on a centre and 1 point on a share nine times in ten, but another choice of orbitals often changes a share by 10 to 60% of itself, and typically moves a centre by 0.1 eV, or by 0.3 for an early metal's d and 0.7 for a metal's p."}, "notes": ["Our DFT code projects the states on free atoms' orbitals, made orthogonal by Löwdin's method, and our own script averages over energy, so counts and shares are approximate.", "A shell's centre is the mean energy of the middle 80% of its filled states, over all its element's atoms, and its marks are the means around their 10% and 90% points. Its count includes its share of the bonds, so a formally empty shell has one too.", "Energies are from the valence-band top, and states are counted down to −12 eV, or −17 for Tl 6s, Tl 6p, Sc 3d, Pu 6d and S 3p. A shell may have gaps between its marks, so its centre is a mean and needn't be a level. Weight in a distant band can pull a mark far out, and the centre too.", "In reality the 5f states of Pu are much changed by spin–orbit coupling and by correlation, which are left out, so their figures are only a rough guide.", "The shares of the highest filled and the lowest empty state are means over any states that are degenerate with them. Those within 0.3 eV can differ, since a flatter band nearby can outweigh that state.", "The rest of the states lies in shells that aren't named, such as most elements' outer s, or in no orbital, as between the atoms. Most metals' empty p shells aren't projected on, so their neighbours' counts and shares take in part of that weight.", "The d shells of Sc and Pu are wide enough to take in part of the neighbours' states, so their weight in the filled states can be too high.", "These states are calculated without spin–orbit coupling, which would split Tl 6p.", "The remaining notes are on the crystal's structure and ground state.", "A partly filled 5f shell has several states in r²SCAN, and a calculation can end in one that is up to 0.1 eV per atom above the lowest, with another gap and another ranking of the magnetic orders.", "r²SCAN puts the filled 5f levels of plutonium too high and the empty ones too low, so the real gap may be much wider than r²SCAN's.", "With spin–orbit coupling a gap in r²SCAN+rVV10 is usually too narrow, so it needn't be nearer the real one than the gap without.", "r²SCAN+rVV10 can choose the wrong magnetic order, or give one to a crystal that really has none."], "caution": "The crystal's structure or ground state is in some doubt; see the notes after the results.", "structure": {"cell": {"a": 6.862, "b": 3.922, "c": 7.723, "beta": 106.69}, "sites": [["Tl", "1a", 0, 0, 0], ["Tl", "1e", 0.5, 0.5, 0], ["Sc", "1f", 0, 0.5, 0.5], ["Pu", "1g", 0.5, 0, 0.5], ["S", "2m", 0.2151, 0, 0.6923], ["S", "2n", 0.2493, 0.5, 0.301]], "relaxed_in": "r²SCAN+rVV10", "starting_structure": "a calculated one from the Alexandria database"}, "values": {"filled_shells": {"Tl 6s": {"electrons_per_atom": 1.9, "centre_eV": -5.06, "lower_mark_eV": -6.8, "upper_mark_eV": -1.8}, "Tl 6p": {"electrons_per_atom": 0.9, "centre_eV": null, "lower_mark_eV": null, "upper_mark_eV": -2.5}, "Sc 3d": {"electrons_per_atom": 1.6, "centre_eV": null, "lower_mark_eV": null, "upper_mark_eV": -1.7}, "Pu 6d": {"electrons_per_atom": 2.1, "centre_eV": null, "lower_mark_eV": null, "upper_mark_eV": -2.2}, "Pu 5f": {"electrons_per_atom": 5.3, "centre_eV": -0.64, "lower_mark_eV": -2.2, "upper_mark_eV": -0.1}, "S 3p": {"electrons_per_atom": 4.6, "centre_eV": -3.09, "lower_mark_eV": -4.8, "upper_mark_eV": -1.8}}, "shares_within_0.3_eV_of_the_valence_band_top_percent": {"Pu 5f": 92, "S 3p": 5, "Sc 3d": 1, "Tl 6p": 1, "Pu 6d": 1, "the rest": 1}, "shares_within_0.3_eV_of_the_conduction_band_bottom_percent": {"Pu 5f": 76, "Tl 6p": 7, "S 3p": 7, "Sc 3d": 5, "Pu 6d": 2, "the rest": 3}, "shares_of_the_highest_filled_state_percent": {"Pu 5f": 88, "S 3p": 11, "the rest": 1}, "shares_of_the_lowest_empty_state_percent": {"Pu 5f": 79, "Tl 6p": 7, "Sc 3d": 5, "S 3p": 4, "Pu 6d": 3, "the rest": 2}}, "ground_state": {"method": "r²SCAN+rVV10", "program": "our DFT code", "energy_above_hull_meV_per_atom": 19, "magnetic_order": "antiferromagnetic"}, "notes_on_the_results": {"notes": ["Part of Tl 6p lies far down, among the s bands, which pull its lower mark down to −12.9 eV, and can pull its centre too, which comes out at −5.36 eV, so neither is given as a value.", "Part of Sc 3d lies far down, among the s bands, which pull its lower mark down to −9.4 eV, and can pull its centre too, which comes out at −3.36 eV, so neither is given as a value.", "Part of Pu 6d lies far down, among the s bands, which pull its lower mark down to −13.1 eV, and can pull its centre too, which comes out at −5.55 eV, so neither is given as a value.", "The remaining notes are on the crystal's structure and ground state.", "The ground state's moments on plutonium are the spins alone, without the orbital moments that spin–orbit coupling brings. The real moments on plutonium, and their order, may be quite different, or they may vanish."]}, "run_times": {"this_property": ["Our DFT code, r²SCAN+rVV10 single point with density of states (16 atoms, 100 k-points, 648-point k-mesh for the density of states, spin-polarised): 2.1 min on 16 vCPUs (Intel Xeon)."]}}